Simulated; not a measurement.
{"formula": "BaTe", "space_group": "P6_3/mmc", "property": "spin–orbit splittings at the band edges", "method": {"name": "r²SCAN with spin–orbit coupling", "program": "dft", "known_error": "In our tests on 11 semiconductors with no atom heavier than tellurium, r²SCAN's split-off energies were typically 5% under the measured ones (in Carrier and Wei, arXiv:cond-mat/0403409), while its gaps are usually too narrow, and its spin splittings have had only one test against measurement (Sakano et al., arXiv:1205.3005)."}, "notes": ["The bands, and so the gap, were made self-consistent with spin–orbit coupling, with no atom moved.", "The crystal has an inversion, which with time reversal keeps every level twofold, so no band's spins are split.", "The remaining notes are on the crystal's structure and ground state.", "The gap in r²SCAN+rVV10 is typically 20 to 30% too narrow, by our tests."], "structure": {"cell": {"a": 4.803, "c": 8.586}, "sites": [["Ba", "2c", "1/3", "2/3", 0.25], ["Te", "2a", 0, 0, 0]], "relaxed_in": "r²SCAN+rVV10", "starting_structure": "a calculated one from the Alexandria database"}, "values": {"r²SCAN_gap_without_the_coupling_eV": 1.64, "r²SCAN_gap_with_the_coupling_eV": 1.56, "valence_top_at": "Γ", "conduction_bottom_at": "M", "valence_spin_splitting_meV": 0, "valence_spin_splitting_coefficient_α_eV_Å": 0, "conduction_spin_splitting_meV": 0, "conduction_spin_splitting_coefficient_α_eV_Å": 0}, "ground_state": {"method": "r²SCAN+rVV10", "program": "dft", "energy_above_hull_meV_per_atom": 79, "magnetic_order": "none"}, "notes_on_the_results": {"notes": ["Without the coupling, neither edge is a threefold level that lies clear of the other bands, so no split-off energy is given.", "The remaining notes are on the crystal's structure and ground state.", "The crystal lies 79 meV per atom above another structure of this formula, a measured one (COD 9008602) in space group Fm-3m."]}, "run_times": {"this_property": ["r²SCAN single point, 2 runs (4 atoms): 4 s (75 k-points) and 5 s (320 k-points) on 4 vCPUs (AMD EPYC).", "r²SCAN single point with band energies, 2 runs (4 atoms, 75 k-points): 5 s (bands at 19 k-points) and 7 s (bands at 56 k-points) on 4 vCPUs (AMD EPYC).", "r²SCAN+SOC single point with band energies (4 atoms, 75 k-points, with a search for the band edges over many further k-points): 5 s on 16 vCPUs (AMD EPYC).", "Together these used 2.7 vCPU-minutes."]}}